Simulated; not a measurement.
{"formula": "Ti2SiN", "space_group": "P6_3/mmc", "property": "relaxed structure and formation energy", "method": {"name": "r²SCAN", "program": "dft", "known_error": "On compounds other than oxides and halides in our tests, it missed measured formation enthalpies by 0.06 eV per atom and volumes by 1.6% on average. Its competing phases and elements may have used one too. Put on one zero, their energies agreed within 0.13 meV per atom in nine of ten, but about one magnetic run in fifty ended in another state."}, "notes": ["A learned potential took the relaxation's first steps, and DFT finished it. No distortion of lower symmetry was looked for, except any that an order of spins or orbitals brings, so the crystal may be unstable against one.", "The hull is built from a list of measured and predicted phases of these elements, in the same method. Most of those were relaxed by a learned potential and then loosely by DFT, which in a few left the potential's cell as it was.", "In our tests the cohesive energies of 22 transition metals missed by 0.4 eV per atom on average, and a compound carries its elements' errors in proportion.", "The states at the Fermi level are averaged over about 0.1 eV.", "The formation energy is relative to ω-Ti (lower in r²SCAN than its usual form), diamond Si and N₂ molecules.", "Our list of phases has no other structure of this formula, so none was compared."], "values": {"formation_energy_eV_per_atom": -1.31, "energy_above_hull_meV_per_atom": 59, "cohesive_energy_eV_per_atom": 6.02, "band_gap_eV": 0.0, "states_at_fermi_level_per_eV_per_atom": 0.32, "unenhanced_sommerfeld_coefficient_mJ_per_K2_per_mol_of_atoms": 0.76, "density_g_per_cm3": 4.68, "volume_Å3_per_atom": 12.23, "magnetic_order": "none", "dimensions_of_bonding": 3, "is_polar": false, "nearest_neighbours_Å": {"Ti–N": 2.09, "Ti–Si": 2.64}, "neighbours": {"Ti": "3 N at 2.09 Å, 3 Si at 2.64 Å and 9 Ti (3 at 2.93 and 6 at 2.97 Å)", "Si": "6 Ti at 2.64 Å", "N": "6 Ti at 2.09 Å [NTi₆ octahedron]"}, "shortest_distances_of_other_pairs_Å": {"Si–Si": 2.97}, "lowest_mixture_of_other_formulas": [{"formula": "TiN", "space_group": "Fm-3m", "share_of_atoms": 0.5, "formation_energy_eV_per_atom": -1.943, "structure_is_from": "the Materials Project"}, {"formula": "TiSi", "space_group": "Pnma", "share_of_atoms": 0.5, "formation_energy_eV_per_atom": -0.796, "structure_is_from": "the Materials Project"}], "energy_above_that_mixture_meV_per_atom": 59}, "structure": {"cell": {"a": 2.971, "c": 12.799}, "sites": [["Ti", "4f", "1/3", "2/3", 0.5927], ["Si", "2c", "1/3", "2/3", 0.25], ["N", "2a", 0, 0, 0]], "relaxed_in": "r²SCAN", "before_relaxation": {"source": "a calculated one, made by putting other elements into a structure from the Materials Project or the Crystallography Open Database and relaxing it with the learned potential PET-OMat", "space_group": "P6_3/mmc", "cell": {"a": 3.005, "c": 12.695}, "sites": [["Ti", "4f", "1/3", "2/3", 0.5929], ["Si", "2c", "1/3", "2/3", 0.25], ["N", "2a", 0, 0, 0]]}}, "notes_on_the_results": {"notes": ["The relaxed crystal is itself among the listed phases, one from Alexandria.", "No lower state came from starting with parallel spins."]}, "run_times": {"relaxation_and_ground_state": ["The learned potential PET-MAD, first guess at the structure, which DFT may not use (8 atoms): 14 s on 4 vCPUs (Intel Xeon).", "r²SCAN single point, 5 runs (8 atoms): from 3 s (432 k-points, light settings) to 10 s (1,156 k-points) on 4 vCPUs (Intel Xeon), summing to 36 s.", "r²SCAN relaxation (8 atoms, 432 k-points, 7 steps): 10 s on 4 vCPUs (Intel Xeon 6975P-C).", "r²SCAN relaxation (8 atoms, 1,156 k-points, 4 steps): 9 s on 16 vCPUs (Intel Xeon).", "r²SCAN single point with band energies (8 atoms, 507 k-points, bands at 216 k-points): 21 s on 4 vCPUs (Intel Xeon Platinum 8259CL).", "Together these used 7.8 vCPU-minutes."]}}